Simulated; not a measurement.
{"formula": "Mn5Pd6Au", "space_group": "Immm", "property": "relaxed structure and formation energy", "method": {"name": "r²SCAN", "program": "dft", "known_error": "On magnetic metals in our tests, it missed measured formation enthalpies by 0.08 eV per atom and volumes by 2% on average. Its competing phases and elements may have used any of our builds. Put on one zero, their energies agreed within 0.13 meV per atom in nine of ten, but about one magnetic run in fifty ended in another state."}, "notes": ["A learned potential took the relaxation's first steps, and DFT finished it. No distortion of lower symmetry was looked for, except any that an order of spins or orbitals brings, so the crystal may be unstable against one.", "The values with spin–orbit coupling rest on a further run, with no atom moved and the spins started along c. All the others leave it out.", "The hull is built from a list of measured and predicted phases of these elements, in the same method. Most of those were relaxed by a learned potential and then loosely by DFT, which in a few left the potential's cell as it was.", "In our tests the cohesive energies of 22 transition metals missed by 0.4 eV per atom on average, and a compound carries its elements' errors in proportion.", "The states at the Fermi level are averaged over about 0.1 eV.", "A label such as Mn1 counts that element's sites, in the structure's order.", "The formation energy is relative to antiferromagnetic δ-Mn (lower in r²SCAN than its usual form), fcc Pd (ferromagnetic in r²SCAN, unlike the real metal; the moments lower that metal by about 10 meV per Pd atom) and fcc Au.", "Our list of phases has no other structure of this formula, so none was compared.", "r²SCAN can give a metal moments that are too large, or that the real one lacks, and can choose the wrong order.", "r²SCAN's large moments on Mn made several metals' volumes over 5% too large in our tests."], "values": {"formation_energy_eV_per_atom": -0.515, "energy_above_hull_meV_per_atom": 0, "cohesive_energy_eV_per_atom": 4.2, "band_gap_eV": 0.0, "states_at_fermi_level_per_eV_per_atom": 0.18, "unenhanced_sommerfeld_coefficient_mJ_per_K2_per_mol_of_atoms": 0.43, "density_g_per_cm3": 10.24, "volume_Å3_per_atom": 15.0, "magnetic_order": "antiferromagnetic", "kind_of_order_is_decided_in_this_method": true, "net_moment_μB_per_formula_unit": 0.0, "formation_energy_with_spin_orbit_eV_per_atom": -0.514, "band_gap_with_spin_orbit_eV": 0.0, "states_at_fermi_level_with_spin_orbit_per_eV_per_atom": 0.18, "dimensions_of_bonding": 3, "is_polar": false, "nearest_neighbours_Å": {"Mn–Pd": 2.66, "Pd–Au": 2.8}, "neighbours": {"Mn1": "8 Pd (4 at 2.66 and 4 at 2.71 Å) and 4 Mn at 2.88 Å [cuboctahedron]", "Mn2": "8 Pd (2 at 2.71, 2 at 2.77 and 4 at 2.78 Å), 2 Au at 2.82 Å and 2 Mn at 2.86 Å [cuboctahedron]", "Mn3": "8 Pd (6 at 2.69 and 2 at 2.72 Å) and 4 Mn (2 at 2.86 and 2 at 2.88 Å) [cuboctahedron]", "Pd1": "6 Mn (2 at 2.66, 2 at 2.69 and 2 at 2.77 Å), 2 Au at 2.81 Å and 4 Pd at 2.88 Å [cuboctahedron]", "Pd2": "7 Mn at 2.69 to 2.78 Å, 1 Au at 2.80 Å and 4 Pd (2 at 2.81 and 2 at 2.88 Å) [cuboctahedron]", "Au": "8 Pd (4 at 2.80 and 4 at 2.81 Å) and 4 Mn at 2.82 Å [cuboctahedron]"}, "lowest_mixture_of_other_formulas": [{"formula": "Mn3Pd4Au", "space_group": "P4/mmm", "share_of_atoms": 0.5, "formation_energy_eV_per_atom": -0.492, "structure_is_from": "our own calculations"}, {"formula": "Mn11Pd12Au", "space_group": "Pmmm", "share_of_atoms": 0.5, "formation_energy_eV_per_atom": -0.532, "structure_is_from": "our own calculations"}], "energy_above_that_mixture_meV_per_atom": -3}, "structure": {"cell": {"a": 4.036, "b": 7.369, "c": 12.102}, "sites": [["Mn", "2a", 0, 0, 0], ["Mn", "4i", 0, 0, 0.3375], ["Mn", "4j", 0.5, 0, 0.1697], ["Pd", "4h", 0, 0.2653, 0.5], ["Pd", "8l", 0, 0.2416, 0.1692], ["Au", "2d", 0.5, 0, 0.5]], "relaxed_in": "r²SCAN", "before_relaxation": {"source": "a calculated one from the Alexandria database", "space_group": "Immm", "cell": {"a": 4.207, "b": 7.022, "c": 12.528}, "sites": [["Mn", "2a", 0, 0, 0], ["Mn", "4i", 0, 0, 0.3444], ["Mn", "4j", 0.5, 0, 0.1742], ["Pd", "4h", 0, 0.2741, 0.5], ["Pd", "8l", 0, 0.2359, 0.1699], ["Au", "2d", 0.5, 0, 0.5]]}}, "run_times": {"relaxation_and_ground_state": ["The learned potential PET-OMat, first guess at the structure, which DFT may not use (12 atoms): 9 s on 4 vCPUs (AMD EPYC).", "r²SCAN single point (12 atoms, 48 k-points, spin-polarised): 21 s on 4 vCPUs (Intel Xeon).", "r²SCAN single point, 37 runs (spin-polarised): from 8 s (12 atoms, 240 k-points, light settings) to 2.3 min (24 atoms, 180 k-points, light settings) on 16 vCPUs (Intel Xeon), summing to 24 min.", "r²SCAN relaxation, 4 runs (spin-polarised): from 25 s (12 atoms, 243 k-points, 6 steps) to 2.0 min (24 atoms, 240 k-points, 4 steps) on 16 vCPUs (Intel Xeon), summing to 4.3 min.", "r²SCAN single point with band energies (24 atoms, 240 k-points, bands at 120 k-points, spin-polarised): 89 s on 16 vCPUs (Intel Xeon).", "r²SCAN single point with density of states (24 atoms, 48 k-points, 384-point k-mesh for the density of states, spin-polarised): 52 s on 16 vCPUs (Intel Xeon).", "r²SCAN+SOC single point with density of states (24 atoms, 48 k-points, 384-point k-mesh for the density of states): 4.3 min on 16 vCPUs (Intel Xeon).", "Together these used 9.2 vCPU-hours."]}}